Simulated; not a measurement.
{"formula": "CaPdP2O7", "space_group": "Imma", "property": "point defect", "of": {"defect": "interstitial Pd"}, "method": {"name": "r²SCAN supercell at one k-point, searched from several starting structures in PBEsol, corrected for its size, and set against HSE06's band edges", "program": "VASP 6.6.1, with our DFT code for the band edges and the permittivity, our DFT code for the search for higher spins, and pydefect 0.10.1 for the correction"}, "notes": ["Charges from +4 to 0 were calculated, in a supercell of 110 atoms whose images lie 11.5 Å apart. There, at one mean-value k-point, away from Γ, VASP relaxed 16 defect structures with PBEsol, and then, with r²SCAN, the best at each charge that the defect held. A relaxation stops, often at its first step in the second functional, once it is predicted to gain under 4 meV more in the first or 8 meV in the second, and that gain is counted. One that runs out of steps may have up to 50 meV left. The size correction (after Kumagai and Oba) uses a static permittivity of 6.6 to 15.7 by axis.", "O₂ is taken as no richer than at 1000 K and 1 bar, and all else is at 0 K."], "caution": "Some of these results are doubtful; see the notes after them.", "values": {"host_band_gap_eV": 2.37, "stable_charges": null, "transition_levels": [{"charges": "+1/0", "above_valence_band_eV": 1.01, "below_conduction_band_eV": 1.36}], "formation_energy_with_fermi_level_at_valence_band_top_eV": {"+1": 1.95, "0": 2.97}, "formation_energy_with_fermi_level_in_mid_gap_eV": 2.97, "growth_for_these_energies": {"favours_the_defect": "most", "chemical_potentials_from_elements_at_0_K_eV": {"Pd": 0.0}, "in_equilibrium_with": ["elemental Pd"]}, "opposite_growth": {"chemical_potentials_from_elements_at_0_K_eV": {"Pd": -0.22}, "in_equilibrium_with": ["O₂ gas at 1000 K and 1 bar", "solid CaP₂O₆"], "adds_to_formation_energy_eV": 0.22}, "unpaired_electrons": {"+1": 1, "0": 2}, "capture_of_a_carrier": {"charge_before": 1, "captures": "electron", "zero_phonon_line_eV": 1.36, "relaxation_energy_eV": null, "mean_phonon_energy_meV": null, "huang_rhys_factor": null, "classical_barrier_to_nonradiative_capture_eV": null, "emission_peak_if_radiative_eV": null, "emission_width_at_300_K_eV": null}}, "structure": {"cell": {"a": 5.873, "b": 12.963, "c": 7.26}, "sites": [["Ca", "4a", 0, 0, 0], ["Pd", "4c", 0.25, 0.25, 0.25], ["P", "8h", 0, 0.1398, 0.5616], ["O", "4e", 0, 0.25, 0.6632], ["O", "8h", 0, 0.0574, 0.7031], ["O", "16j", 0.2192, 0.1374, 0.4434]], "relaxed_in": "r²SCAN", "starting_structure": "a calculated one from the Materials Cloud three-dimensional crystals database, as copied in the data set Massive Atomic Diversity"}, "ground_state": {"method": "r²SCAN", "program": "our DFT code", "energy_above_hull_meV_per_atom": 0, "magnetic_order": "none"}, "notes_on_the_results": {"notes": ["Aligned by the mean electrostatic potential, HSE06's valence-band top lies 0.99 eV below r²SCAN's, and its conduction-band bottom 0.66 eV above r²SCAN's, whose gap is 0.72 eV with the supercell's settings. Unless it is said below, a deep level stays put while those edges move, so its depth changes by that edge's shift.", "At a charge of +1, with one unpaired electron and 79% of the atoms' spin on one Pd, it has 5 O at 2.25 to 2.53 Å and 2 Pd at 2.72 Å. At a charge of 0, with two unpaired electrons and 81% of the atoms' spin on two Pd, it has 5 O at 2.24 to 2.60 Å and 1 Pd at 2.66 Å.", "At a charge of +2 it or the atoms near it can rearrange, but the best such structure that was found seems to miss being stable by 0.24 eV (which isn't settled) where it comes nearest: it has 3 O at 1.98 to 2.15 Å, and one Ca atom has moved 1.0 Å away from it.", "Where a closed shell's last filled and first empty orbitals lay close in energy and were at least partly localised, our DFT code relaxed it in r²SCAN both without spin and as a triplet. For the charge of +2, where they lay 0.10 eV apart, the triplet puts a hole into the valence band, and so isn't counted as a state of the defect; its total energy is 0.29 eV lower than the closed shell's. With the true, wider gap the defect might hold such a triplet, so the spin at +2 is unsure in r²SCAN. No state with opposed spins and no net moment was sought.", "For the charge of +2 the higher spin is passed over only for how its spread carriers are counted. With the true, wider gap the defect might hold them otherwise than in r²SCAN, and that spin might then be the lower. So the energy at a charge of +2 turns on that, and isn't settled. That leaves the list of stable charges unsettled.", "At a charge of +1 the defect can capture an electron from the conduction-band bottom, which frees 1.36 eV. The energy that the atoms then give to phonons is uncertain, since before they move the captured carrier may lie partly in a band, so it isn't given, and nor is what follows from it. Any error in HSE06's gap passes into these energies. Transitions within Pd's own d or f shells weren't calculated.", "Where Pd has a partly filled d or f shell, its levels are less sure, since r²SCAN misplaces such a shell. No run was made at a negative charge, since the search stops where PBEsol shows no level of the defect's own for more electrons, so such a state isn't ruled out.", "This method gives each carrier all of its band edge's move from r²SCAN to HSE06, or none of it, though a carrier may really take a part. Carriers that several atoms near the defect share are given none, which may leave the calculated state too low at a charge of +2. So the energy at a charge of +2 turns on that, and isn't settled.", "These numbers aren't settled, and are only for information. The charges that came out stable are +1 and 0. With the Fermi level at the valence-band top, the formation energy came out at 2.19 eV at a charge of +2.", "Each charge's spin was chosen at a k-point that splits degenerate levels, and in PBEsol unless another came close there or a triplet was run as above, so a higher one may be the true one. Only its likeliest places were calculated, so a lower one may have been missed. Only the nearest neighbours are listed, so longer bonds may be left out.", "The remaining notes are on the crystal's structure and ground state.", "In our tests on compounds of Rh, Ir, Pd, Pt or Au with oxygen or a halogen, so narrow a gap in r²SCAN was typically 45 to 65% narrower than HSE06's, which may itself be too wide."], "on_the_method": {"known_error": "This sort of defect wasn't checked systematically, but donors' levels deeper than 0.1 eV were 0.4 eV from measured ones on average, and anion vacancies' 0.6 eV; formation energies were 0.5 eV off for Schottky and Frenkel pairs, nearly all in halides, and a like calculation of neutral oxygen vacancies was 0.8 eV off."}}, "run_times": {"this_property": ["Our DFT code, r²SCAN single point (22 atoms, 32 k-points): 9 s on 4 vCPUs (AMD EPYC).", "Our DFT code, HSE06 single point with band energies (22 atoms, 75 k-points, bands at 2 k-points): 2.6 min on 16 vCPUs (AMD EPYC).", "Our DFT code, r²SCAN single point with band energies (22 atoms, 75 k-points, bands at 4 k-points): 14 s on 4 vCPUs (AMD EPYC).", "Our DFT code, r²SCAN DFPT Γ-point phonons, permittivity and Born charges with their ground state (22 atoms, 135 k-points, further k-points of its own for the field's response): 3.1 min on 16 vCPUs (AMD EPYC).", "pydefect, finite-size charge corrections, 17 runs: 2 to 4 s each on 4 vCPUs, summing to 42 s.", "Our DFT code, r²SCAN relaxation of a supercell's atoms, to compare its spins, 2 runs (111 atoms, 1 k-point): 3.6 min (3 steps) and 12 min (spin-polarised, 5 steps) on 4 vCPUs (Intel Xeon).", "Its runs, timed or not, include those on the perfect crystal, and any on an element, but not those behind its hull of competing phases."]}}